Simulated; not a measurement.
{"formula": "BiHgN", "space_group": "P-1", "property": "Seebeck coefficient against doping and temperature", "of": {"carriers": "electrons"}, "method": {"name": "Boltzmann equation at a constant relaxation time, on HSE06's bands with spin–orbit coupling, as our own script fitted them to its levels and r²SCAN's", "program": "The DFT code and BoltzTraP2 26.3.1", "known_error": "In our tests on five undoped semimetals at 300 K, it had the wrong sign in two, and missed the measured coefficients by 8 to 79 μV/K, while it gave another, Fe₂VAl, a false gap of about 1 eV. In later tests with the DFT code on ScAs and WSi₂, whose bands overlap by over 1 eV, it had the right signs, and missed their small coefficients by up to 7 μV/K. Our only test on a doped crystal whose bands overlap by over 0.1 eV in r²SCAN was Cu₃SbSe₄, which is really a semiconductor, and there it missed measured coefficients by up to 370 μV/K."}, "notes": ["Each mass is that of one parabolic band with as many electrons and the same conductivity or Seebeck coefficient. Those are of the electrons alone, and count the undoped crystal's own among them. The Seebeck mass is null where no such band was found.", "While one sign of carrier conducts, the coefficient depends on how the relaxation time changes with energy, and not on its length. The second set of values has scattering in proportion to the density of states, which in doped crystals missed measurements by more, nearly always falling short, and sometimes had the wrong sign. Among undoped semimetals it had the measured sign in CoSi, NbP, NbAs, TaAs and ScAs, but on r²SCAN's bands not in Fe₂VAl.", "Doping only moves the Fermi level in the static crystal's bands, which is crude at 10²¹ per cm³. Phonon drag and polarons are left out, and whether the crystal can be so doped or so heated isn't calculated."], "caution": "Some of these results are doubtful; see the notes after them.", "values": {"seebeck_coefficient_microvolt_per_K": null}, "structure": {"cell": {"a": 3.345, "b": 9.539, "c": 11.54, "alpha": 80.81, "beta": 92.31, "gamma": 84.49}, "sites": [["Bi", "2i", -0.2078, 0.3354, 0.2781], ["Bi", "2i", 0.3312, 0.3454, 0.7722], ["Hg", "2i", 0.1153, 0.3407, 0.5223], ["Hg", "2i", 0.247, 0.3544, 0.035], ["N", "2i", 0.0224, 0.9971, 0.0477], ["N", "2i", 0.4781, 0.0031, 0.4523]], "relaxed_in": "r²SCAN+rVV10", "starting_structure": "a calculated one from the Alexandria database"}, "ground_state": {"method": "r²SCAN+rVV10", "program": "dft", "energy_above_hull_meV_per_atom": 128, "magnetic_order": "none"}, "notes_on_the_results": {"notes": ["The interpolation misses further points by about 25 meV, which is more than our check allows. So the figures are only a guide, and aren't counted as this crystal's values.", "The bands are r²SCAN's, corrected by a fit to HSE06's own levels at 50 k-points. Near the edges the fit misses a point that is left out of it by about 12 meV, on average.", "The bands have an overlap of 2.11 eV, against an overlap of 1.88 eV in r²SCAN with spin–orbit coupling. A narrow gap or an overlap can change much with the method, and these results with it. HSE06 was made self-consistent on a thin k-mesh, which can widen a narrow gap by about 0.05 eV.", "Within 0.3 eV of their bottom, the conduction bands have minima at a point near k = (0.37, 0.12, −0.28) (2 valleys), at the zone-boundary point k = (0.5, 0, −0.5) (one valley, 0.04 eV higher), at a point near k = (0.34, −0.24, 0.17) (2 valleys, 0.24 eV higher) and at a point near k = (0.35, 0.25, 0.17) (2 valleys, 0.24 eV higher). Here k is in the reciprocal axes of the conventional cell. Valleys with a barrier of under 15 meV between them count as one.", "BoltzTraP2 interpolated the bands from 599 k-points that symmetry leaves distinct, and misses further points in and around the overlap by about 25 meV.", "If the real crystal has a gap, even HSE06 may leave it too narrow or closed, since the structure was relaxed without one, which can move the bonds that set it.", "The undoped crystal's own electrons and holes change the coefficient by 10 μV/K or more up to 10²¹ per cm³ at 300 K, up to 10²¹ at 600 K and up to 10²¹ at 900 K, and the second set's often at heavier doping and lower temperature too. Those values, of which some even have their sign reversed, hang on the overlap, and on giving electrons and holes the same relaxation time.", "The undoped values hang on the overlap, and the coefficient above all on the assumption that electrons and holes have the same relaxation time. At 600 and 900 K the two sets disagree even in its sign, so the bands alone don't settle it.", "The values without an axis are for grains of all orientations side by side. In so low a symmetry the axes are the conductivity's principal ones, which are found anew at each doping and temperature. It can conduct under 5% as well along the third as it does at best, so the coefficient there is of little use, and a few carriers of the other sign can set it.", "The highest power factor is sought among the dopings of 10¹⁷ to 10²¹ per cm³ that give the coefficient the carriers' own sign, and leave the Fermi level within 0.5 eV of the overlap. At 300 K it is still rising at one of those limits. At 600 and 900 K there is no such doping. At 300 K its coefficient is under 100 μV/K in size, so the carriers' own conduction of heat would leave a poor thermoelectric.", "The remaining notes are on the crystal's structure and ground state.", "The crystal's relaxation moved far from the starting structure.", "Spin–orbit coupling takes the ground state's density of states at the Fermi level from 0.17 to 0.26 per eV per atom."]}, "run_times": {"this_property": ["r²SCAN single point (12 atoms, 24 k-points): 13 s on 4 vCPUs (AMD EPYC).", "r²SCAN single point (12 atoms, 288 k-points): 26 s on 16 vCPUs (AMD EPYC).", "r²SCAN single point with band energies (12 atoms, 144 k-points, bands at 379 k-points): 49 s on 16 vCPUs (AMD EPYC).", "r²SCAN+SOC single point with band energies, 12 runs (12 atoms, 144 k-points): from 42 s (bands at 8 k-points) to 79 s (bands at 75 k-points) on 16 vCPUs (AMD EPYC), summing to 14 min.", "Gaussian-process model of a hybrid's correction to the bands, 4 runs: 1 to 2 s each on 4 vCPUs (AMD EPYC), summing to 5 s.", "HSE06+SOC single point with band energies, 4 runs (12 atoms, 12 k-points, light settings): from 85 s (bands at 9 k-points) to 1.7 min (bands at 12 k-points) on 32 vCPUs (AMD EPYC), summing to 6.5 min.", "BoltzTraP2, band interpolation and Boltzmann transport (12 atoms, 14 bands, 599 irreducible k-points): 8 s on 4 vCPUs (AMD EPYC).", "BoltzTraP2, band interpolation and search for valleys (12 atoms, 14 bands, 599 irreducible k-points): 5 s on 4 vCPUs (AMD EPYC).", "Together these used 7.4 vCPU-hours."]}}